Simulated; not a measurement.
{"formula": "LaIrSn2", "space_group": "Cmcm", "property": "optical response and colour of a metal", "method": {"name": "r²SCAN", "program": "dft", "known_error": "In our tests on 21 metals, its reflectance near 633 nm missed the measured one by 4 percentage points in the median, but by 19 to 28 in copper, TiN and AuAl₂, and in an earlier test by 38 in VN."}, "notes": ["The spectrum is that of independent particles, without local fields or spin–orbit coupling. The free electrons' damping isn't calculated, but taken as 0.1 eV. The transitions between bands are smeared by 0.1 eV, and their lifetimes, which would smooth peaks and dips, are left out.", "A reflectance is a flat surface's at normal incidence, and the colour is that of its mirror reflection in daylight. They and ε are means over polarisations. The film is free-standing and has that mean ε, and the sunlight is AM1.5G. The sphere is far smaller than the wavelength, and a value for a range is a mean over photon energy.", "r²SCAN misplaces the f levels of La, so the transitions from or to them are unreliable.", "The lowest plasmon is taken as the first energy at which ε₁ rises through zero with an ε₂ under 2, or under 5 if that zero is sharp. The strongest peak of energy loss can lie far higher. Over 8 eV ε₁ often grazes zero, so the plasmon can be many eV wide, and another zero could have counted. Its energy hasn't been tested against measurement."], "structure": {"cell": {"a": 4.454, "b": 11.447, "c": 7.471}, "sites": [["La", "4c", 0, 0.0686, 0.25], ["Ir", "4c", 0, 0.7989, 0.25], ["Sn", "8f", 0, 0.3495, 0.0452]], "relaxed_in": "r²SCAN", "starting_structure": "a calculated one from the Open Quantum Materials Database"}, "values": {"unscreened_plasma_energy_of_free_electrons_eV": 3.64, "least_unscreened_plasma_energy_over_polarisations_eV": 3.52, "polarisation_of_plasmon_and_onset": "none, as they are those of the mean ε", "lowest_plasmon_eV": 14.12, "interband_onset_eV": null, "reflectance_percent": {"450 nm": 45, "550 nm": 47, "633 nm": 51, "650 nm": 51}, "permittivity_at_633_nm": {"ε1": 3.6, "ε2": 19}, "interband_ε2": {"0.5 eV": 32, "0.75 eV": 23, "1 eV": 23, "1.25 eV": 24, "1.5 eV": 20, "2 eV": 18, "3 eV": 13, "5 eV": 11}, "colour_CIELAB": {"L*": 75, "a*": 1, "b*": 3, "C*": 3}, "sunlight_absorbed_by_an_opaque_piece_percent": 49, "daylight_through_a_10_nm_film_percent": 27, "width_of_hyperbolic_range_eV": 0.0, "absorption_of_a_small_sphere_in_water_um2_per_um3": {"400 to 700 nm": 15, "700 to 1350 nm": 5.4}, "mean_interband_ε2_from_800_to_2500_nm": 23}, "ground_state": {"method": "r²SCAN", "program": "dft", "energy_above_hull_meV_per_atom": 34, "magnetic_order": "none"}, "notes_on_the_results": {"notes": ["The free electrons' plasma energy is 3.64 eV (3.8 along a, 3.5 along b and 3.6 along c). The mean ε₁ first rises through zero at 0.77 eV, but with an ε₂ of 26 that is too damped to count as a plasmon. The lowest zero that is sharp, or has little loss, is the plasmon at 14.12 eV.", "The mean ε₂ of the transitions between bands is already over 1 at 0.3 eV, the lowest energy that is looked at, so no onset is given. A clear window, in which it stays under 1 just above the plasmon, is looked for only where the plasmon lies under 5 eV.", "At 633 nm, by axis, ε is 5.4 + 21i along a, −0.65 + 16i along b and 6.1 + 20i along c.", "The absorption of a small sphere of it in water has no strong, clear peak between 0.5 and 5 eV, but rises to 49 μm² per μm³ by 5 eV. The sphere's plasmon needs ε₁ near −3.5 and a small ε₂.", "From 1.27 eV to 2.10 eV, ε₁ is negative for one polarisation and positive for another, and that is the widest of several such stretches. But to count as hyperbolic it has to be larger in size than ε₂ in both, and no such range is 0.05 eV wide. Within that stretch it comes nearest at 1.44 eV, where ε is 13 + 18i along a, −5.7 + 28i along b and 8.7 + 17i along c.", "The remaining notes are on the crystal's structure and ground state.", "The crystal lies 34 meV per atom above another structure of this formula, one built by analogy with a form of LaRhSn₂, in space group Cmcm too but with its atoms arranged differently."]}, "run_times": {"this_property": ["r²SCAN single point with independent-particle optics (8 atoms, 320 k-points, 80-point k-mesh for the optics, 145 bands, k·p interpolation between the k-points): 2.8 min on 4 vCPUs (Intel Xeon)."]}}